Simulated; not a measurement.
{"formula": "C8H14N2O7", "space_group": "P-1", "property": "band gap", "method": {"name": "HSE06, without phonons or spin–orbit coupling, but for the values that name the coupling", "program": "dft", "known_error": "In our tests on crystals of molecules or rare-gas atoms, HSE06's gap was 2 to 4.6 eV narrower than our G₀W₀'s and 3.8 narrower than one measured band gap, though 0.3 above one edge of absorption."}, "notes": ["HSE06's band edges were sought on its k-mesh, at points where the ground state's bands lie at or near their edges, and where its own levels pointed to a narrower gap. So a place that symmetry doesn't fix is usually taken from those bands, and is only rough.", "Coordinates of k are in the reciprocal axes of the conventional cell."], "structure": {"cell": {"a": 7.204, "b": 7.552, "c": 10.054, "alpha": 88.03, "beta": 71.32, "gamma": 81.2}, "sites": [["C", "2i", 0.1151, 0.1399, 0.3432], ["C", "2i", 0.1633, 0.1949, 0.8471], ["C", "2i", 0.1928, 0.3017, 0.3677], ["C", "2i", 0.2117, 0.3796, 0.8699], ["C", "2i", 0.2702, 0.5034, 0.4876], ["C", "2i", 0.2797, 0.4252, 0.2758], ["C", "2i", 0.3203, 0.8955, 0.7385], ["C", "2i", 0.3613, 0.0726, 0.7828], ["H", "2i", 0.0438, 0.8516, 0.6024], ["H", "2i", 0.0931, 0.7918, 0.1887], ["H", "2i", 0.0858, 0.1441, 0.9505], ["H", "2i", 0.14, 0.1228, 0.2314], ["H", "2i", 0.1326, 0.2921, 0.5938], ["H", "2i", 0.1728, 0.6328, 0.8239], ["H", "2i", 0.1904, 0.0198, 0.3786], ["H", "2i", 0.2882, 0.5779, 0.5711], ["H", "2i", 0.2911, 0.8023, -0.0116], ["H", "2i", 0.3081, 0.4362, 0.1641], ["H", "2i", 0.3954, 0.6584, 0.3196], ["H", "2i", 0.4392, 0.7326, 0.0696], ["H", "2i", 0.4364, 0.0463, 0.862], ["H", "2i", 0.4975, 0.105, 0.5793], ["O", "2i", 0.05, 0.1972, 0.7556], ["O", "2i", 0.1239, 0.5109, 0.8142], ["O", "2i", 0.2259, 0.805, 0.8404], ["O", "2i", 0.3136, 0.8094, 0.0795], ["O", "2i", 0.328, 0.3973, 0.9333], ["O", "2i", 0.3757, 0.853, 0.6124], ["O", "2i", 0.4814, 0.1613, 0.6691], ["N", "2i", 0.1885, 0.3549, 0.4989], ["N", "2i", 0.3257, 0.5483, 0.3532]], "relaxed_in": "r²SCAN+rVV10", "starting_structure": "a measured one from the Crystallography Open Database"}, "values": {"band_gap_eV": 5.6, "gap_type": "indirect, but nearly direct", "valence_top_at": "zone-boundary point k = (0.5, 0, 0)", "conduction_bottom_at": "near k = (0.17, 0.51, 0.07)", "least_direct_gap_eV": 5.62, "least_direct_gap_at": "zone-boundary point k = (0.5, 0, 0)", "band_gap_with_spin_orbit_eV": 5.6}, "ground_state": {"method": "r²SCAN+rVV10", "program": "dft", "energy_above_hull_meV_per_atom": 153, "band_gap_eV": 4.66, "magnetic_order": "none"}, "notes_on_the_results": {"notes": ["Spin–orbit coupling doesn't change the gap in r²SCAN on this structure, and so is taken not to change HSE06's."]}, "run_times": {"this_property": ["HSE06 single point with band energies (62 atoms, 12 k-points, bands at 7 k-points): 34 s on 16 vCPUs (AMD EPYC).", "r²SCAN single point, 2 runs (62 atoms): 7 s (18 k-points) and 17 s (80 k-points) on 16 vCPUs (AMD EPYC).", "r²SCAN single point with band energies, 3 runs (62 atoms, 18 k-points): from 9 s (bands at 30 k-points) to 17 s (bands at 108 k-points) on 16 vCPUs (AMD EPYC), summing to 37 s.", "r²SCAN+SOC single point with band energies (62 atoms, 18 k-points, with a search for the band edges over many further k-points): 16 s on 16 vCPUs (AMD EPYC).", "Together these used 30 vCPU-minutes.", "Of these, the runs added for a study of the band edges with spin–orbit coupling (methods run: r²SCAN, r²SCAN+SOC) used 21 vCPU-minutes.", "A calculation may also rest on runs that weren't added for it."]}}